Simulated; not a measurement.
{"series": "Competing phases: rutile TiO₂ with n times 1 Mg for Ti and 2 Sb for Ti, in the lowest arrangement found, stress-free", "what_changes": "the share", "about": "These values are gathered from the members' own records, and the series may have further members that aren't given here. A pair of members is compared in the methods that have both. The methods disagree on it if two put it in opposite orders, each by more than any stated margin, and it's otherwise too close to tell if one is within that margin. Signs are counted likewise. A percentage is null where the mean size is within the margin. Agreement between methods doesn't show that they're right.", "quantities": [{"quantity": "the anatase phase's energy over the rutile one's, in meV per formula unit", "methods_and_checks": [{"for": ["n = 0"], "about": "DFT in VASP at 0 K, in small ordered cells, from structures that the learned potential PET-MAD proposed. Each functional has its own relaxations, but for HSE06, which is on the r²SCAN+rVV10 structures. Of the checks against measurements that bear on such cells, r²SCAN+rVV10 passed none and missed 1, as the members' records say. Every method here puts undoped anatase, brookite and α-PbO₂-type TiO₂ below rutile, though all three are measured to lie above it."}, {"for": ["n = 1 in 16 formula units, Ti₁₃MgSb₂O₃₂", "n = 1 in 8 formula units, Ti₅MgSb₂O₁₆", "n = 2 in 12 formula units, Ti₆Mg₂Sb₄O₂₄", "n = 4 in 12 formula units, Mg₄Sb₈O₂₄"], "about": "DFT in VASP at 0 K, in small ordered cells, from structures that the learned potential PET-MAD proposed. Each functional has its own relaxations, but for HSE06, which is on the r²SCAN+rVV10 structures. Of the checks against measurements that bear on such cells, r²SCAN+rVV10 passed none and missed 1, as the members' records say. A doped cell is one arrangement in one shape of cell, either of which can decide the sign of a change. Every method here puts undoped anatase, brookite and α-PbO₂-type TiO₂ below rutile, though all three are measured to lie above it."}], "members": [{"member": "n = 0", "r²SCAN+rVV10": -4.3, "PBEsol": -62.8, "LDA": -34.6, "HSE06": -91.3}, {"member": "n = 1 in 16 formula units, Ti₁₃MgSb₂O₃₂", "r²SCAN+rVV10": 52.2, "PBEsol": -10.4, "LDA": 21.2, "HSE06": -37.4}, {"member": "n = 1 in 8 formula units, Ti₅MgSb₂O₁₆", "note": "As the cell repeats, its added Sb and Mg atoms form an endless network of sites under 4.7 Å apart.", "r²SCAN+rVV10": 106.5, "PBEsol": 40.0, "LDA": 75.5, "HSE06": 21.0}, {"member": "n = 2 in 12 formula units, Ti₆Mg₂Sb₄O₂₄", "note": "As the cell repeats, its added Sb and Mg atoms form endless sheets of sites under 4.7 Å apart.", "r²SCAN+rVV10": 128.6, "PBEsol": 65.6, "LDA": 100.7, "HSE06": 44.9}, {"member": "n = 4 in 12 formula units, Mg₄Sb₈O₂₄", "note": "As the cell repeats, its added Sb and Mg atoms form an endless network of sites under 4.7 Å apart.", "r²SCAN+rVV10": 403.5, "PBEsol": 318.8, "LDA": 373.3, "HSE06": 311.1}], "agreement": {"margin": 1.5, "all methods": {"on_each_member's_sign": {"agree": 4, "disagree": 1}, "on_each_pair's_order": {"agree": 10, "disagree": 0}}, "PBEsol against r²SCAN+rVV10": {"on_each_member's_sign": {"agree": 4, "disagree": 1}, "on_each_pair's_order": {"agree": 10, "disagree": 0}, "mean_difference": -67.1, "mean_absolute_difference_as_percent_of_the_mean_size": 48.2, "mean_absolute_difference_in_changes_between_members_as_percent_of_their_mean_size": 6.3}, "LDA against r²SCAN+rVV10": {"on_each_member's_sign": {"agree": 5, "disagree": 0}, "on_each_pair's_order": {"agree": 10, "disagree": 0}, "mean_difference": -30.1, "mean_absolute_difference_as_percent_of_the_mean_size": 21.6, "mean_absolute_difference_in_changes_between_members_as_percent_of_their_mean_size": 0.8}, "HSE06 against r²SCAN+rVV10": {"on_each_member's_sign": {"agree": 4, "disagree": 1}, "on_each_pair's_order": {"agree": 10, "disagree": 0}, "mean_difference": -87.6, "mean_absolute_difference_as_percent_of_the_mean_size": 63.0, "mean_absolute_difference_in_changes_between_members_as_percent_of_their_mean_size": 2.4}}}, {"quantity": "the α-PbO₂-type phase's energy over the rutile one's, in meV per formula unit", "methods_and_checks": [{"for": ["n = 0"], "about": "DFT in VASP at 0 K, in small ordered cells, from structures that the learned potential PET-MAD proposed. Each functional has its own relaxations, but for HSE06, which is on the r²SCAN+rVV10 structures. Of the checks against measurements that bear on such cells, r²SCAN+rVV10 passed none and missed 1, as the members' records say. Every method here puts undoped anatase, brookite and α-PbO₂-type TiO₂ below rutile, though all three are measured to lie above it."}, {"for": ["n = 1 in 16 formula units, Ti₁₃MgSb₂O₃₂", "n = 1 in 8 formula units, Ti₅MgSb₂O₁₆", "n = 2 in 12 formula units, Ti₆Mg₂Sb₄O₂₄", "n = 4 in 12 formula units, Mg₄Sb₈O₂₄"], "about": "DFT in VASP at 0 K, in small ordered cells, from structures that the learned potential PET-MAD proposed. Each functional has its own relaxations, but for HSE06, which is on the r²SCAN+rVV10 structures. Of the checks against measurements that bear on such cells, r²SCAN+rVV10 passed none and missed 1, as the members' records say. A doped cell is one arrangement in one shape of cell, either of which can decide the sign of a change. Every method here puts undoped anatase, brookite and α-PbO₂-type TiO₂ below rutile, though all three are measured to lie above it."}], "members": [{"member": "n = 0", "r²SCAN+rVV10": -26.6, "PBEsol": -22.4, "LDA": -28.5, "HSE06": -6.2}, {"member": "n = 1 in 16 formula units, Ti₁₃MgSb₂O₃₂", "r²SCAN+rVV10": -10.4, "PBEsol": -8.8, "LDA": -15.7, "HSE06": 6.3}, {"member": "n = 1 in 8 formula units, Ti₅MgSb₂O₁₆", "note": "As the cell repeats, its added Sb and Mg atoms form an endless network of sites under 4.7 Å apart.", "r²SCAN+rVV10": -6.5, "PBEsol": -7.4, "LDA": -15.0, "HSE06": 12.1}, {"member": "n = 2 in 12 formula units, Ti₆Mg₂Sb₄O₂₄", "note": "As the cell repeats, its added Sb and Mg atoms form endless sheets of sites under 4.7 Å apart.", "r²SCAN+rVV10": 8.3, "PBEsol": 11.4, "LDA": 2.3, "HSE06": 30.4}, {"member": "n = 4 in 12 formula units, Mg₄Sb₈O₂₄", "note": "As the cell repeats, its added Sb and Mg atoms form an endless network of sites under 4.7 Å apart.", "r²SCAN+rVV10": 177.5, "PBEsol": 158.3, "LDA": 166.1, "HSE06": 185.0}], "agreement": {"margin": 1.5, "all methods": {"on_each_member's_sign": {"agree": 3, "disagree": 2}, "on_each_pair's_order": {"agree": 9, "disagree": 0, "too_close_to_tell": 1}}, "PBEsol against r²SCAN+rVV10": {"on_each_member's_sign": {"agree": 5, "disagree": 0}, "on_each_pair's_order": {"agree": 9, "disagree": 0, "too_close_to_tell": 1}, "mean_difference": -2.24, "mean_absolute_difference_as_percent_of_the_mean_size": 12.6, "mean_absolute_difference_in_changes_between_members_as_percent_of_their_mean_size": 11.9}, "LDA against r²SCAN+rVV10": {"on_each_member's_sign": {"agree": 5, "disagree": 0}, "on_each_pair's_order": {"agree": 9, "disagree": 0, "too_close_to_tell": 1}, "mean_difference": -6.62, "mean_absolute_difference_as_percent_of_the_mean_size": 14.4, "mean_absolute_difference_in_changes_between_members_as_percent_of_their_mean_size": 5.2}, "HSE06 against r²SCAN+rVV10": {"on_each_member's_sign": {"agree": 3, "disagree": 2}, "on_each_pair's_order": {"agree": 10, "disagree": 0}, "mean_difference": 17.1, "mean_absolute_difference_as_percent_of_the_mean_size": 37.2, "mean_absolute_difference_in_changes_between_members_as_percent_of_their_mean_size": 7.7}}}]}